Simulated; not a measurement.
{"material": "amorphous Si₀.₆P₀.₄O₂.₂ on GaN", "family": "amorphous insulators on GaN and silicon carbide", "design": {"channel": "GaN", "host": "Si", "guest": "P", "share": 0.4, "nitrogen": 0}, "what": "one periodic stack of amorphous Si₀.₆P₀.₄O₂.₂ and GaN(0001), with two interfaces", "formula": "Ga120H18N120O86P14Si21", "method": "Quenched from the melt with the learned potential PET-MAD, and partly relaxed in r²SCAN with the channel's inner planes held. The barriers use this stack's line-up, HSE06 edges for the channel, and dielectric-dependent PBE0 edges for the vibrating glass. The channel is two mirrored halves, whose backs are capped with hydrogen and face each other across a gap.", "check_against_measurements": {"summary": "Barriers for holes were compared with 18 photoemission values from three groups, mostly of simple oxides on GaN. A change of insulator within one group's values was 0.63 eV off, against 1.03 eV for predicting no change, but among the metal oxides alone it was hardly better than predicting no change. Barriers for electrons failed the same check (1.6 eV off, no better than no change), and oxynitrides, the interface's own dipole and the other properties are unchecked.", "properties": {"barrier for holes": {"bar": "missed, with an error in a change of 0.63 eV, where 0.5 was allowed and predicting no change gives 1.03", "least_change_taken_as_resolved": "0.65 eV"}}, "failed": {"barrier for electrons": "an error in a change of 1.63 eV, against a bar of 0.50 and 1.60 for predicting no change"}}, "known_limit": "Against 12 measured cases on GaN and SiC, ten of this method's conduction edges were within about 0.8 eV, as often high as low. MgO's was about 3 eV too low, and that of an oxide of Al and Ti 1.5 eV too high. So a change in the barrier for electrons between insulators was no better than predicting none.", "caveats": ["By our own rule, a cell is partly crystallised if its cations' strongest Bragg peak is over half a perfect crystal's. Glassy ones have 0.15 to 0.4 of it, and some lie between.", "The hybrid's gaps of these glasses can miss those of real films by about 2 eV either way. Silica's is 9.9 eV against a measured 8.9 (Afanas'ev and Stesmans, 2000), and MgO's barriers on GaN are 2.3 eV for holes and 0.1 for electrons, against a measured 1.2 and 2.8 (Supardan and colleagues, 2019)."], "against_photoemission": "This very pair wasn't compared. In the check's SiO₂ on GaN, the barrier for holes is within 0.1 eV of the median of 2 series of measurements (whose values span 1.2 eV). This design may miss by another amount.", "quench_ps": 13.8, "partly_crystallised": false, "strongest_bragg_peak_of_the_cations": 0.216, "barriers_ev": {"electrons": 4.216, "holes": 2.386}, "r2scan_gap_at_one_k_point_ev": 2.219, "largest_force_left_ev_angstrom": 0.041, "structure_from_learned_potential": {"lattice_angstrom": [[9.567, 5.524, 0.0], [-9.567, 5.524, 0.0], [0.0, 0.0, 45.276]], "sites_fractional": [["Ga", 0.9981, 0.4995, 0.6193], ["Ga", 0.1703, 0.8313, 0.6175], ["Ga", 0.9965, 0.9959, 0.6185], ["Ga", 0.1681, 0.3311, 0.6213], ["Ga", 0.3285, 0.6626, 0.6216], ["Ga", 0.335, 0.1603, 0.6136], ["Ga", 0.4977, 0.484, 0.6216], ["Ga", 0.6642, 0.8294, 0.6187], ["Ga", 0.501, 0.9999, 0.6204], ["Ga", 0.6757, 0.3267, 0.619], ["Ga", 0.8257, 0.6575, 0.6237], ["Ga", 0.8296, 0.1629, 0.6192], ["N", 0.1667, 0.6636, 0.6044], ["N", 0.3351, 0.9936, 0.6028], ["N", 0.1647, 0.164, 0.6057], ["N", 0.3358, 0.4961, 0.6076], ["N", 0.4957, 0.8281, 0.6071], ["N", 0.5073, 0.3291, 0.6043], ["N", 0.6606, 0.6582, 0.6074], ["N", 0.8313, 0.9959, 0.604], ["N", 0.6666, 0.1591, 0.6032], ["N", 0.8329, 0.5005, 0.6056], ["N", 0.9963, 0.8261, 0.6079], ["N", 0.0009, 0.3306, 0.6072], ["Ga", 0.1672, 0.6661, 0.5621], ["Ga", 0.3343, 0.9984, 0.5609], ["Ga", 0.1654, 0.1667, 0.5621], ["Ga", 0.3342, 0.5, 0.5635], ["Ga", 0.4989, 0.8328, 0.5632], ["Ga", 0.5027, 0.3344, 0.5617], ["Ga", 0.666, 0.6651, 0.5634], ["Ga", 0.8326, 0.9998, 0.5618], ["Ga", 0.6664, 0.1655, 0.5615], ["Ga", 0.8333, 0.5006, 0.5627], ["Ga", 0.9987, 0.8313, 0.5632], ["Ga", 0.0, 0.3329, 0.5631], ["N", 0.0, 0.5, 0.5482], ["N", 0.1667, 0.8333, 0.5482], ["N", 0.0, 0.0, 0.5482], ["N", 0.1667, 0.3333, 0.5482], ["N", 0.3333, 0.6667, 0.5482], ["N", 0.3333, 0.1667, 0.5482], ["N", 0.5, 0.5, 0.5482], ["N", 0.6667, 0.8333, 0.5482], ["N", 0.5, 0.0, 0.5482], ["N", 0.6667, 0.3333, 0.5482], ["N", 0.8333, 0.6667, 0.5482], ["N", 0.8333, 0.1667, 0.5482], ["Ga", 0.0, 0.5, 0.505], ["Ga", 0.1667, 0.8333, 0.505], ["Ga", 0.0, 0.0, 0.505], ["Ga", 0.1667, 0.3333, 0.505], ["Ga", 0.3333, 0.6667, 0.505], ["Ga", 0.3333, 0.1667, 0.505], ["Ga", 0.5, 0.5, 0.505], ["Ga", 0.6667, 0.8333, 0.505], ["Ga", 0.5, 0.0, 0.505], ["Ga", 0.6667, 0.3333, 0.505], ["Ga", 0.8333, 0.6667, 0.505], ["Ga", 0.8333, 0.1667, 0.505], ["N", 0.1667, 0.6667, 0.4908], ["N", 0.3333, 1.0, 0.4908], ["N", 0.1667, 0.1667, 0.4908], ["N", 0.3333, 0.5, 0.4908], ["N", 0.5, 0.8333, 0.4908], ["N", 0.5, 0.3333, 0.4908], ["N", 0.6667, 0.6667, 0.4908], ["N", 0.8333, 1.0, 0.4908], ["N", 0.6667, 0.1667, 0.4908], ["N", 0.8333, 0.5, 0.4908], ["N", 0.0, 0.8333, 0.4908], ["N", 1.0, 0.3333, 0.4908], ["Ga", 0.1667, 0.6667, 0.4476], ["Ga", 0.3333, 1.0, 0.4476], ["Ga", 0.1667, 0.1667, 0.4476], ["Ga", 0.3333, 0.5, 0.4476], ["Ga", 0.5, 0.8333, 0.4476], ["Ga", 0.5, 0.3333, 0.4476], ["Ga", 0.6667, 0.6667, 0.4476], ["Ga", 0.8333, 1.0, 0.4476], ["Ga", 0.6667, 0.1667, 0.4476], ["Ga", 0.8333, 0.5, 0.4476], ["Ga", 0.0, 0.8333, 0.4476], ["Ga", 1.0, 0.3333, 0.4476], ["N", 0.0, 0.5, 0.4335], ["N", 0.1667, 0.8333, 0.4335], ["N", 0.0, 0.0, 0.4335], ["N", 0.1667, 0.3333, 0.4335], ["N", 0.3333, 0.6667, 0.4335], ["N", 0.3333, 0.1667, 0.4335], ["N", 0.5, 0.5, 0.4335], ["N", 0.6667, 0.8333, 0.4335], ["N", 0.5, 0.0, 0.4335], ["N", 0.6667, 0.3333, 0.4335], ["N", 0.8333, 0.6667, 0.4335], ["N", 0.8333, 0.1667, 0.4335], ["Ga", 0.0, 0.5, 0.3902], ["Ga", 0.1667, 0.8333, 0.3902], ["Ga", 0.0, 0.0, 0.3902], ["Ga", 0.1667, 0.3333, 0.3902], ["Ga", 0.3333, 0.6667, 0.3902], ["Ga", 0.3333, 0.1667, 0.3902], ["Ga", 0.5, 0.5, 0.3902], ["Ga", 0.6667, 0.8333, 0.3902], ["Ga", 0.5, 0.0, 0.3902], ["Ga", 0.6667, 0.3333, 0.3902], ["Ga", 0.8333, 0.6667, 0.3902], ["Ga", 0.8333, 0.1667, 0.3902], ["N", 0.1667, 0.6667, 0.3761], ["N", 0.3333, 1.0, 0.3761], ["N", 0.1667, 0.1667, 0.3761], ["N", 0.3333, 0.5, 0.3761], ["N", 0.5, 0.8333, 0.3761], ["N", 0.5, 0.3333, 0.3761], ["N", 0.6667, 0.6667, 0.3761], ["N", 0.8333, 1.0, 0.3761], ["N", 0.6667, 0.1667, 0.3761], ["N", 0.8333, 0.5, 0.3761], ["N", 0.0, 0.8333, 0.3761], ["N", 1.0, 0.3333, 0.3761], ["H", 0.3333, 1.0, 0.3536], ["H", 0.1667, 0.1667, 0.3536], ["H", 0.3333, 0.5, 0.3536], ["H", 0.5, 0.8333, 0.3536], ["H", 0.6667, 0.6667, 0.3536], ["H", 0.6667, 0.1667, 0.3536], ["H", 0.8333, 0.5, 0.3536], ["H", 0.0, 0.8333, 0.3536], ["H", 1.0, 0.3333, 0.3536], ["Ga", 0.0023, 0.5021, 0.0028], ["Ga", 0.1635, 0.8272, 0.9989], ["Ga", 0.0045, 0.004, 0.9977], ["Ga", 0.1706, 0.3358, 0.9981], ["Ga", 0.3313, 0.6687, 0.9995], ["Ga", 0.3509, 0.1742, 0.9988], ["Ga", 0.4989, 0.5028, 0.0015], ["Ga", 0.6597, 0.8295, 0.9964], ["Ga", 0.4985, 0.0076, 0.0033], ["Ga", 0.6686, 0.3486, 0.998], ["Ga", 0.8328, 0.6731, 0.005], ["Ga", 0.8353, 0.1675, 0.003], ["N", 0.169, 0.6686, 0.0158], ["N", 0.3285, 0.9977, 0.0137], ["N", 0.177, 0.1695, 0.0121], ["N", 0.3303, 0.5017, 0.0142], ["N", 0.5004, 0.8405, 0.0136], ["N", 0.5053, 0.3392, 0.0158], ["N", 0.6618, 0.6709, 0.0156], ["N", 0.8304, 0.9975, 0.0121], ["N", 0.6705, 0.1759, 0.0112], ["N", 0.8363, 0.5048, 0.016], ["N", 0.0048, 0.841, 0.0142], ["N", 0.0006, 0.3309, 0.0144], ["Ga", 0.1679, 0.6677, 0.0578], ["Ga", 0.3312, 0.9993, 0.0573], ["Ga", 0.1687, 0.1673, 0.056], ["Ga", 0.3325, 0.5, 0.057], ["Ga", 0.5002, 0.8331, 0.057], ["Ga", 0.5006, 0.334, 0.0578], ["Ga", 0.6648, 0.6671, 0.0579], ["Ga", 0.8326, 0.9977, 0.0566], ["Ga", 0.6675, 0.169, 0.0574], ["Ga", 0.8335, 0.5, 0.0582], ["Ga", 0.0021, 0.8355, 0.0573], ["Ga", 0.0015, 0.3336, 0.0577], ["N", 0.0, 0.5, 0.0715], ["N", 0.1667, 0.8333, 0.0715], ["N", 0.0, 0.0, 0.0715], ["N", 0.1667, 0.3333, 0.0715], ["N", 0.3333, 0.6667, 0.0715], ["N", 0.3333, 0.1667, 0.0715], ["N", 0.5, 0.5, 0.0715], ["N", 0.6667, 0.8333, 0.0715], ["N", 0.5, 0.0, 0.0715], ["N", 0.6667, 0.3333, 0.0715], ["N", 0.8333, 0.6667, 0.0715], ["N", 0.8333, 0.1667, 0.0715], ["Ga", 0.0, 0.5, 0.1147], ["Ga", 0.1667, 0.8333, 0.1147], ["Ga", 0.0, 0.0, 0.1147], ["Ga", 0.1667, 0.3333, 0.1147], ["Ga", 0.3333, 0.6667, 0.1147], ["Ga", 0.3333, 0.1667, 0.1147], ["Ga", 0.5, 0.5, 0.1147], ["Ga", 0.6667, 0.8333, 0.1147], ["Ga", 0.5, 0.0, 0.1147], ["Ga", 0.6667, 0.3333, 0.1147], ["Ga", 0.8333, 0.6667, 0.1147], ["Ga", 0.8333, 0.1667, 0.1147], ["N", 0.1667, 0.6667, 0.1289], ["N", 0.3333, 1.0, 0.1289], ["N", 0.1667, 0.1667, 0.1289], ["N", 0.3333, 0.5, 0.1289], ["N", 0.5, 0.8333, 0.1289], ["N", 0.5, 0.3333, 0.1289], ["N", 0.6667, 0.6667, 0.1289], ["N", 0.8333, 1.0, 0.1289], ["N", 0.6667, 0.1667, 0.1289], ["N", 0.8333, 0.5, 0.1289], ["N", 0.0, 0.8333, 0.1289], ["N", 1.0, 0.3333, 0.1289], ["Ga", 0.1667, 0.6667, 0.1721], ["Ga", 0.3333, 1.0, 0.1721], ["Ga", 0.1667, 0.1667, 0.1721], ["Ga", 0.3333, 0.5, 0.1721], ["Ga", 0.5, 0.8333, 0.1721], ["Ga", 0.5, 0.3333, 0.1721], ["Ga", 0.6667, 0.6667, 0.1721], ["Ga", 0.8333, 1.0, 0.1721], ["Ga", 0.6667, 0.1667, 0.1721], ["Ga", 0.8333, 0.5, 0.1721], ["Ga", 0.0, 0.8333, 0.1721], ["Ga", 1.0, 0.3333, 0.1721], ["N", 0.0, 0.5, 0.1862], ["N", 0.1667, 0.8333, 0.1862], ["N", 0.0, 0.0, 0.1862], ["N", 0.1667, 0.3333, 0.1862], ["N", 0.3333, 0.6667, 0.1862], ["N", 0.3333, 0.1667, 0.1862], ["N", 0.5, 0.5, 0.1862], ["N", 0.6667, 0.8333, 0.1862], ["N", 0.5, 0.0, 0.1862], ["N", 0.6667, 0.3333, 0.1862], ["N", 0.8333, 0.6667, 0.1862], ["N", 0.8333, 0.1667, 0.1862], ["Ga", 0.0, 0.5, 0.2295], ["Ga", 0.1667, 0.8333, 0.2295], ["Ga", 0.0, 0.0, 0.2295], ["Ga", 0.1667, 0.3333, 0.2295], ["Ga", 0.3333, 0.6667, 0.2295], ["Ga", 0.3333, 0.1667, 0.2295], ["Ga", 0.5, 0.5, 0.2295], ["Ga", 0.6667, 0.8333, 0.2295], ["Ga", 0.5, 0.0, 0.2295], ["Ga", 0.6667, 0.3333, 0.2295], ["Ga", 0.8333, 0.6667, 0.2295], ["Ga", 0.8333, 0.1667, 0.2295], ["N", 0.1667, 0.6667, 0.2436], ["N", 0.3333, 1.0, 0.2436], ["N", 0.1667, 0.1667, 0.2436], ["N", 0.3333, 0.5, 0.2436], ["N", 0.5, 0.8333, 0.2436], ["N", 0.5, 0.3333, 0.2436], ["N", 0.6667, 0.6667, 0.2436], ["N", 0.8333, 1.0, 0.2436], ["N", 0.6667, 0.1667, 0.2436], ["N", 0.8333, 0.5, 0.2436], ["N", 0.0, 0.8333, 0.2436], ["N", 1.0, 0.3333, 0.2436], ["H", 0.3333, 1.0, 0.2661], ["H", 0.1667, 0.1667, 0.2661], ["H", 0.3333, 0.5, 0.2661], ["H", 0.5, 0.8333, 0.2661], ["H", 0.6667, 0.6667, 0.2661], ["H", 0.6667, 0.1667, 0.2661], ["H", 0.8333, 0.5, 0.2661], ["H", 0.0, 0.8333, 0.2661], ["H", 1.0, 0.3333, 0.2661], ["O", 0.6959, 0.8578, 0.6595], ["O", 0.0158, 0.002, 0.7356], ["O", 0.7018, 0.3284, 0.7439], ["Si", 0.1461, 0.5906, 0.6786], ["O", 0.1363, 0.6176, 0.9121], ["O", 0.0615, 0.1789, 0.9073], ["O", 0.964, 0.4378, 0.738], ["Si", 0.4274, 0.9356, 0.8957], ["O", 0.751, 0.1339, 0.7679], ["Si", 0.6369, 0.1764, 0.6771], ["O", 0.1416, 0.7153, 0.6997], ["O", 0.6812, 0.5705, 0.921], ["P", 0.785, 0.5823, 0.9448], ["P", 0.8291, 0.9889, 0.6699], ["O", 0.4697, 0.1724, 0.9673], ["O", 0.46, 0.6709, 0.7421], ["O", 0.7645, 0.859, 0.7534], ["P", 0.0398, 0.5086, 0.888], ["O", 0.2927, 0.6447, 0.6615], ["Si", 0.7857, 0.4522, 0.7993], ["O", 0.5456, 0.251, 0.6898], ["O", 0.2711, 0.9466, 0.7821], ["O", 0.5396, 0.0336, 0.6596], ["P", 0.4592, 0.5076, 0.839], ["O", 0.8485, 0.3472, 0.8031], ["Si", 0.4808, 0.3895, 0.7953], ["O", 0.4662, 0.837, 0.9145], ["O", 0.6589, 0.8111, 0.859], ["O", 0.8587, 0.785, 0.7093], ["O", 0.3811, 0.2052, 0.7906], ["O", 0.4938, 0.8034, 0.7911], ["Si", 0.8067, 0.2319, 0.9163], ["O", 0.2781, 0.8559, 0.8793], ["P", 0.2722, 0.0634, 0.8011], ["O", 0.8285, 0.5392, 0.7128], ["O", 0.9311, 0.3852, 0.9076], ["O", 0.5689, 0.5582, 0.8132], ["O", 0.7404, 0.3007, 0.6549], ["O", 0.3444, 0.9488, 0.7082], ["O", 0.85, 0.5467, 0.7686], ["O", 0.1276, 0.4562, 0.6989], ["O", 0.353, 0.1431, 0.6529], ["O", 0.6702, 0.2312, 0.9284], ["O", 0.7705, 0.6218, 0.6628], ["O", 0.7255, 0.1028, 0.83], ["O", 0.5345, 0.0028, 0.8669], ["Si", 0.82, 0.1892, 0.8004], ["P", 0.6753, 0.1388, 0.8598], ["O", 0.9949, 0.0305, 0.9582], ["O", 0.8253, 0.9891, 0.7043], ["O", 0.8144, 0.702, 0.9657], ["Si", 0.509, 0.4804, 0.9282], ["O", 0.0127, 0.5388, 0.6581], ["P", 0.213, 0.8722, 0.689], ["O", 0.3012, 0.0252, 0.8325], ["O", 0.1503, 0.0196, 0.8872], ["O", 0.0238, 0.5076, 0.9636], ["O", 0.5056, 0.0781, 0.7524], ["O", 0.4936, 0.4864, 0.8689], ["O", 0.8365, 0.1247, 0.6598], ["O", 0.4731, 0.32, 0.919], ["P", 0.4251, 0.2605, 0.6751], ["Si", 0.4712, 0.5294, 0.733], ["O", 0.9233, 0.6236, 0.9293], ["O", 0.9539, 0.1643, 0.803], ["Si", 0.0209, 0.172, 0.9427], ["O", 0.3566, 0.3685, 0.8211], ["O", 0.773, 0.1383, 0.8858], ["O", 0.4225, 0.056, 0.9146], ["O", 0.1533, 0.7916, 0.9591], ["P", 0.3945, 0.7274, 0.764], ["O", 0.9612, 0.9889, 0.6592], ["Si", 0.2378, 0.8644, 0.846], ["O", 0.3368, 0.6736, 0.9597], ["Si", 0.3424, 0.9779, 0.7462], ["O", 0.1317, 0.9509, 0.6937], ["O", 0.869, 0.1736, 0.9425], ["O", 0.2793, 0.6065, 0.7837], ["O", 0.8936, 0.9583, 0.8839], ["O", 0.6906, 0.1432, 0.7083], ["O", 0.3407, 0.4558, 0.7098], ["P", 0.8609, 0.9029, 0.7286], ["O", 0.6193, 0.3717, 0.7975], ["O", 0.2351, 0.8647, 0.6563], ["O", 0.8455, 0.5686, 0.824], ["O", 0.6711, 0.269, 0.8588], ["O", 0.1168, 0.2241, 0.7128], ["Si", 0.9264, 0.6624, 0.8512], ["O", 0.2963, 0.7799, 0.8274], ["Si", 0.1691, 0.0927, 0.7166], ["Si", 0.7595, 0.6249, 0.6978], ["O", 0.608, 0.5728, 0.7134], ["O", 0.477, 0.405, 0.6612], ["O", 0.9492, 0.5697, 0.8754], ["O", 0.1398, 0.3092, 0.9586], ["O", 0.112, 0.4738, 0.8656], ["O", 0.7258, 0.4427, 0.9612], ["Si", 0.4696, 0.7244, 0.9378], ["O", 0.2612, 0.0686, 0.7413], ["O", 0.0727, 0.1521, 0.8531], ["O", 0.6129, 0.8051, 0.9574], ["O", 0.3396, 0.812, 0.7491], ["O", 0.8334, 0.7254, 0.8651], ["Si", 0.5086, 0.203, 0.9316], ["O", 0.3908, 0.6051, 0.8382], ["O", 0.4782, 0.4601, 0.9631], ["O", 0.1962, 0.3325, 0.6626], ["O", 0.8868, 0.9188, 0.8293], ["O", 0.1275, 0.0574, 0.8023], ["O", 0.4572, 0.5904, 0.9193], ["P", 0.8481, 0.4647, 0.7401], ["Si", 0.3646, 0.6956, 0.8147], ["Si", 0.6654, 0.1659, 0.7427], ["O", 0.073, 0.7918, 0.8408], ["P", 0.1947, 0.3637, 0.6955], ["O", 0.4577, 0.4393, 0.7618], ["Si", 0.0108, 0.0774, 0.821], ["P", 0.0566, 0.0753, 0.8835], ["O", 0.3184, 0.2223, 0.6995], ["Si", 0.0728, 0.6418, 0.9431], ["P", 0.8042, 0.8471, 0.8588]]}, "structure_after_r2scan": {"lattice_angstrom": [[9.567, 5.524, 0.0], [-9.567, 5.524, 0.0], [0.0, 0.0, 45.276]], "sites_fractional": [["Ga", 0.9974, 0.4996, 0.6192], ["Ga", 0.1697, 0.8313, 0.6177], ["Ga", 0.9966, 0.9963, 0.6188], ["Ga", 0.1672, 0.3309, 0.6213], ["Ga", 0.3271, 0.6618, 0.622], ["Ga", 0.3347, 0.1602, 0.6134], ["Ga", 0.4969, 0.4839, 0.6217], ["Ga", 0.6641, 0.8297, 0.6189], ["Ga", 0.5007, 0.0004, 0.6208], ["Ga", 0.6739, 0.327, 0.6192], ["Ga", 0.8243, 0.6568, 0.6238], ["Ga", 0.8303, 0.1628, 0.6186], ["N", 0.1663, 0.6638, 0.6045], ["N", 0.3348, 0.9932, 0.6029], ["N", 0.1646, 0.1641, 0.6057], ["N", 0.3351, 0.496, 0.6077], ["N", 0.4953, 0.8282, 0.6074], ["N", 0.5064, 0.3295, 0.6042], ["N", 0.66, 0.6585, 0.6074], ["N", 0.8314, 0.9956, 0.6039], ["N", 0.6669, 0.1599, 0.6035], ["N", 0.8319, 0.5002, 0.6056], ["N", 0.9956, 0.8263, 0.6081], ["N", 0.0009, 0.3311, 0.6069], ["Ga", 0.1672, 0.6662, 0.5622], ["Ga", 0.3344, 0.9982, 0.561], ["Ga", 0.1653, 0.1668, 0.5622], ["Ga", 0.3342, 0.5001, 0.5636], ["Ga", 0.4987, 0.8329, 0.5635], ["Ga", 0.5027, 0.3346, 0.5617], ["Ga", 0.6658, 0.6651, 0.5635], ["Ga", 0.8327, 0.9997, 0.5617], ["Ga", 0.6663, 0.1656, 0.5617], ["Ga", 0.8331, 0.5006, 0.5628], ["Ga", 0.9985, 0.8313, 0.5633], ["Ga", 0.0002, 0.3332, 0.563], ["N", 0.0, 0.5, 0.5482], ["N", 0.1667, 0.8333, 0.5482], ["N", 0.0, 0.0, 0.5482], ["N", 0.1667, 0.3333, 0.5482], ["N", 0.3333, 0.6667, 0.5482], ["N", 0.3333, 0.1667, 0.5482], ["N", 0.5, 0.5, 0.5482], ["N", 0.6667, 0.8333, 0.5482], ["N", 0.5, 0.0, 0.5482], ["N", 0.6667, 0.3333, 0.5482], ["N", 0.8333, 0.6667, 0.5482], ["N", 0.8333, 0.1667, 0.5482], ["Ga", 0.0, 0.5, 0.505], ["Ga", 0.1667, 0.8333, 0.505], ["Ga", 0.0, 0.0, 0.505], ["Ga", 0.1667, 0.3333, 0.505], ["Ga", 0.3333, 0.6667, 0.505], ["Ga", 0.3333, 0.1667, 0.505], ["Ga", 0.5, 0.5, 0.505], ["Ga", 0.6667, 0.8333, 0.505], ["Ga", 0.5, 0.0, 0.505], ["Ga", 0.6667, 0.3333, 0.505], ["Ga", 0.8333, 0.6667, 0.505], ["Ga", 0.8333, 0.1667, 0.505], ["N", 0.1667, 0.6667, 0.4908], ["N", 0.3333, 1.0, 0.4908], ["N", 0.1667, 0.1667, 0.4908], ["N", 0.3333, 0.5, 0.4908], ["N", 0.5, 0.8333, 0.4908], ["N", 0.5, 0.3333, 0.4908], ["N", 0.6667, 0.6667, 0.4908], ["N", 0.8333, 1.0, 0.4908], ["N", 0.6667, 0.1667, 0.4908], ["N", 0.8333, 0.5, 0.4908], ["N", 0.0, 0.8333, 0.4908], ["N", 1.0, 0.3333, 0.4908], ["Ga", 0.1667, 0.6667, 0.4476], ["Ga", 0.3333, 1.0, 0.4476], ["Ga", 0.1667, 0.1667, 0.4476], ["Ga", 0.3333, 0.5, 0.4476], ["Ga", 0.5, 0.8333, 0.4476], ["Ga", 0.5, 0.3333, 0.4476], ["Ga", 0.6667, 0.6667, 0.4476], ["Ga", 0.8333, 1.0, 0.4476], ["Ga", 0.6667, 0.1667, 0.4476], ["Ga", 0.8333, 0.5, 0.4476], ["Ga", 0.0, 0.8333, 0.4476], ["Ga", 1.0, 0.3333, 0.4476], ["N", 0.0, 0.5, 0.4335], ["N", 0.1667, 0.8333, 0.4335], ["N", 0.0, 0.0, 0.4335], ["N", 0.1667, 0.3333, 0.4335], ["N", 0.3333, 0.6667, 0.4335], ["N", 0.3333, 0.1667, 0.4335], ["N", 0.5, 0.5, 0.4335], ["N", 0.6667, 0.8333, 0.4335], ["N", 0.5, 0.0, 0.4335], ["N", 0.6667, 0.3333, 0.4335], ["N", 0.8333, 0.6667, 0.4335], ["N", 0.8333, 0.1667, 0.4335], ["Ga", 0.0, 0.5, 0.3902], ["Ga", 0.1667, 0.8333, 0.3902], ["Ga", 0.0, 0.0, 0.3902], ["Ga", 0.1667, 0.3333, 0.3902], ["Ga", 0.3333, 0.6667, 0.3902], ["Ga", 0.3333, 0.1667, 0.3902], ["Ga", 0.5, 0.5, 0.3902], ["Ga", 0.6667, 0.8333, 0.3902], ["Ga", 0.5, 0.0, 0.3902], ["Ga", 0.6667, 0.3333, 0.3902], ["Ga", 0.8333, 0.6667, 0.3902], ["Ga", 0.8333, 0.1667, 0.3902], ["N", 0.1667, 0.6667, 0.3761], ["N", 0.3333, 1.0, 0.3761], ["N", 0.1667, 0.1667, 0.3761], ["N", 0.3333, 0.5, 0.3761], ["N", 0.5, 0.8333, 0.3761], ["N", 0.5, 0.3333, 0.3761], ["N", 0.6667, 0.6667, 0.3761], ["N", 0.8333, 1.0, 0.3761], ["N", 0.6667, 0.1667, 0.3761], ["N", 0.8333, 0.5, 0.3761], ["N", 0.0, 0.8333, 0.3761], ["N", 1.0, 0.3333, 0.3761], ["H", 0.3333, 1.0, 0.3536], ["H", 0.1667, 0.1667, 0.3536], ["H", 0.3333, 0.5, 0.3536], ["H", 0.5, 0.8333, 0.3536], ["H", 0.6667, 0.6667, 0.3536], ["H", 0.6667, 0.1667, 0.3536], ["H", 0.8333, 0.5, 0.3536], ["H", 0.0, 0.8333, 0.3536], ["H", 1.0, 0.3333, 0.3536], ["Ga", 0.0023, 0.5035, 0.0025], ["Ga", 0.1636, 0.829, 0.999], ["Ga", 0.0037, 0.0054, 0.9975], ["Ga", 0.1705, 0.3368, 0.9981], ["Ga", 0.3313, 0.6696, 0.9993], ["Ga", 0.3513, 0.1755, 0.9985], ["Ga", 0.4982, 0.5035, 0.0012], ["Ga", 0.6594, 0.8301, 0.9962], ["Ga", 0.4991, 0.0066, 0.0034], ["Ga", 0.6672, 0.3493, 0.9977], ["Ga", 0.8326, 0.6744, 0.0049], ["Ga", 0.8354, 0.1688, 0.003], ["N", 0.1692, 0.67, 0.0158], ["N", 0.3299, 0.9995, 0.0135], ["N", 0.1767, 0.1704, 0.012], ["N", 0.3302, 0.5028, 0.0141], ["N", 0.5006, 0.8403, 0.0138], ["N", 0.5049, 0.3408, 0.0157], ["N", 0.6616, 0.6717, 0.0154], ["N", 0.8297, 0.9983, 0.0122], ["N", 0.6701, 0.1767, 0.0114], ["N", 0.836, 0.5058, 0.0157], ["N", 0.0048, 0.8427, 0.0142], ["N", 0.0007, 0.3327, 0.0144], ["Ga", 0.1679, 0.6677, 0.0577], ["Ga", 0.3312, 0.9995, 0.0572], ["Ga", 0.1687, 0.1674, 0.0558], ["Ga", 0.3324, 0.5001, 0.0569], ["Ga", 0.5001, 0.8329, 0.057], ["Ga", 0.5006, 0.3344, 0.0577], ["Ga", 0.6646, 0.6671, 0.0577], ["Ga", 0.8323, 0.9977, 0.0565], ["Ga", 0.6675, 0.1693, 0.0574], ["Ga", 0.8335, 0.5003, 0.0579], ["Ga", 0.002, 0.8358, 0.0572], ["Ga", 0.0015, 0.334, 0.0576], ["N", 0.0, 0.5, 0.0715], ["N", 0.1667, 0.8333, 0.0715], ["N", 0.0, 0.0, 0.0715], ["N", 0.1667, 0.3333, 0.0715], ["N", 0.3333, 0.6667, 0.0715], ["N", 0.3333, 0.1667, 0.0715], ["N", 0.5, 0.5, 0.0715], ["N", 0.6667, 0.8333, 0.0715], ["N", 0.5, 0.0, 0.0715], ["N", 0.6667, 0.3333, 0.0715], ["N", 0.8333, 0.6667, 0.0715], ["N", 0.8333, 0.1667, 0.0715], ["Ga", 0.0, 0.5, 0.1147], ["Ga", 0.1667, 0.8333, 0.1147], ["Ga", 0.0, 0.0, 0.1147], ["Ga", 0.1667, 0.3333, 0.1147], ["Ga", 0.3333, 0.6667, 0.1147], ["Ga", 0.3333, 0.1667, 0.1147], ["Ga", 0.5, 0.5, 0.1147], ["Ga", 0.6667, 0.8333, 0.1147], ["Ga", 0.5, 0.0, 0.1147], ["Ga", 0.6667, 0.3333, 0.1147], ["Ga", 0.8333, 0.6667, 0.1147], ["Ga", 0.8333, 0.1667, 0.1147], ["N", 0.1667, 0.6667, 0.1289], ["N", 0.3333, 1.0, 0.1289], ["N", 0.1667, 0.1667, 0.1289], ["N", 0.3333, 0.5, 0.1289], ["N", 0.5, 0.8333, 0.1289], ["N", 0.5, 0.3333, 0.1289], ["N", 0.6667, 0.6667, 0.1289], ["N", 0.8333, 1.0, 0.1289], ["N", 0.6667, 0.1667, 0.1289], ["N", 0.8333, 0.5, 0.1289], ["N", 0.0, 0.8333, 0.1289], ["N", 1.0, 0.3333, 0.1289], ["Ga", 0.1667, 0.6667, 0.1721], ["Ga", 0.3333, 1.0, 0.1721], ["Ga", 0.1667, 0.1667, 0.1721], ["Ga", 0.3333, 0.5, 0.1721], ["Ga", 0.5, 0.8333, 0.1721], ["Ga", 0.5, 0.3333, 0.1721], ["Ga", 0.6667, 0.6667, 0.1721], ["Ga", 0.8333, 1.0, 0.1721], ["Ga", 0.6667, 0.1667, 0.1721], ["Ga", 0.8333, 0.5, 0.1721], ["Ga", 0.0, 0.8333, 0.1721], ["Ga", 1.0, 0.3333, 0.1721], ["N", 0.0, 0.5, 0.1862], ["N", 0.1667, 0.8333, 0.1862], ["N", 0.0, 0.0, 0.1862], ["N", 0.1667, 0.3333, 0.1862], ["N", 0.3333, 0.6667, 0.1862], ["N", 0.3333, 0.1667, 0.1862], ["N", 0.5, 0.5, 0.1862], ["N", 0.6667, 0.8333, 0.1862], ["N", 0.5, 0.0, 0.1862], ["N", 0.6667, 0.3333, 0.1862], ["N", 0.8333, 0.6667, 0.1862], ["N", 0.8333, 0.1667, 0.1862], ["Ga", 0.0, 0.5, 0.2295], ["Ga", 0.1667, 0.8333, 0.2295], ["Ga", 0.0, 0.0, 0.2295], ["Ga", 0.1667, 0.3333, 0.2295], ["Ga", 0.3333, 0.6667, 0.2295], ["Ga", 0.3333, 0.1667, 0.2295], ["Ga", 0.5, 0.5, 0.2295], ["Ga", 0.6667, 0.8333, 0.2295], ["Ga", 0.5, 0.0, 0.2295], ["Ga", 0.6667, 0.3333, 0.2295], ["Ga", 0.8333, 0.6667, 0.2295], ["Ga", 0.8333, 0.1667, 0.2295], ["N", 0.1667, 0.6667, 0.2436], ["N", 0.3333, 1.0, 0.2436], ["N", 0.1667, 0.1667, 0.2436], ["N", 0.3333, 0.5, 0.2436], ["N", 0.5, 0.8333, 0.2436], ["N", 0.5, 0.3333, 0.2436], ["N", 0.6667, 0.6667, 0.2436], ["N", 0.8333, 1.0, 0.2436], ["N", 0.6667, 0.1667, 0.2436], ["N", 0.8333, 0.5, 0.2436], ["N", 0.0, 0.8333, 0.2436], ["N", 1.0, 0.3333, 0.2436], ["H", 0.3333, 1.0, 0.2661], ["H", 0.1667, 0.1667, 0.2661], ["H", 0.3333, 0.5, 0.2661], ["H", 0.5, 0.8333, 0.2661], ["H", 0.6667, 0.6667, 0.2661], ["H", 0.6667, 0.1667, 0.2661], ["H", 0.8333, 0.5, 0.2661], ["H", 0.0, 0.8333, 0.2661], ["H", 1.0, 0.3333, 0.2661], ["O", 0.6982, 0.8632, 0.6595], ["O", 0.0089, 0.9974, 0.7359], ["O", 0.7006, 0.3334, 0.7441], ["Si", 0.1402, 0.5859, 0.6789], ["O", 0.136, 0.6255, 0.9119], ["O", 0.0644, 0.1855, 0.9074], ["O", 0.9657, 0.4562, 0.7391], ["Si", 0.4249, 0.9424, 0.8955], ["O", 0.7492, 0.141, 0.7683], ["Si", 0.6293, 0.1768, 0.678], ["O", 0.1374, 0.7113, 0.6998], ["O", 0.6814, 0.5805, 0.9211], ["P", 0.7843, 0.5895, 0.9448], ["P", 0.8297, 0.9962, 0.6698], ["O", 0.4737, 0.1828, 0.9669], ["O", 0.4453, 0.6673, 0.7419], ["O", 0.755, 0.8654, 0.7528], ["P", 0.041, 0.5208, 0.8871], ["O", 0.2865, 0.6396, 0.6617], ["Si", 0.7792, 0.4575, 0.8], ["O", 0.5329, 0.2442, 0.6919], ["O", 0.2644, 0.9509, 0.782], ["O", 0.5381, 0.0337, 0.6601], ["P", 0.4628, 0.5155, 0.839], ["O", 0.8461, 0.3558, 0.8034], ["Si", 0.4761, 0.3927, 0.7954], ["O", 0.4628, 0.8436, 0.9145], ["O", 0.6545, 0.8163, 0.8591], ["O", 0.846, 0.7886, 0.7085], ["O", 0.3728, 0.2094, 0.7901], ["O", 0.4905, 0.8025, 0.791], ["Si", 0.8083, 0.2411, 0.9153], ["O", 0.2748, 0.8648, 0.8794], ["P", 0.2667, 0.068, 0.801], ["O", 0.8211, 0.5455, 0.7137], ["O", 0.9339, 0.3926, 0.9059], ["O", 0.5667, 0.5649, 0.8123], ["O", 0.7276, 0.3047, 0.6562], ["O", 0.3388, 0.9462, 0.7084], ["O", 0.8393, 0.5524, 0.7693], ["O", 0.1188, 0.4511, 0.6994], ["O", 0.3561, 0.1405, 0.6523], ["O", 0.6735, 0.2433, 0.9277], ["O", 0.7647, 0.6231, 0.6627], ["O", 0.7216, 0.1098, 0.8297], ["O", 0.5321, 0.0088, 0.8668], ["Si", 0.8183, 0.1981, 0.8006], ["P", 0.672, 0.1453, 0.8595], ["O", 0.9913, 0.0361, 0.9583], ["O", 0.826, 0.9989, 0.7041], ["O", 0.8172, 0.7099, 0.9658], ["Si", 0.5086, 0.4887, 0.9277], ["O", 0.0077, 0.5344, 0.6581], ["P", 0.2076, 0.8678, 0.6893], ["O", 0.2975, 0.032, 0.8325], ["O", 0.1387, 0.0148, 0.8874], ["O", 0.0208, 0.5119, 0.9632], ["O", 0.5021, 0.0815, 0.7525], ["O", 0.5047, 0.5002, 0.8686], ["O", 0.8346, 0.1304, 0.6594], ["O", 0.4748, 0.3289, 0.9185], ["P", 0.4185, 0.2565, 0.6751], ["Si", 0.4625, 0.5293, 0.733], ["O", 0.9214, 0.6281, 0.9293], ["O", 0.9541, 0.176, 0.8036], ["Si", 0.0197, 0.1778, 0.9424], ["O", 0.3585, 0.3728, 0.8225], ["O", 0.7714, 0.1452, 0.8851], ["O", 0.4241, 0.0645, 0.9147], ["O", 0.1515, 0.7957, 0.9592], ["P", 0.3868, 0.7276, 0.7646], ["O", 0.9633, 0.9983, 0.6594], ["Si", 0.2361, 0.871, 0.8457], ["O", 0.3357, 0.6789, 0.9597], ["Si", 0.3386, 0.9805, 0.7464], ["O", 0.1228, 0.9428, 0.6941], ["O", 0.8696, 0.182, 0.9414], ["O", 0.272, 0.6097, 0.7849], ["O", 0.8877, 0.9694, 0.8838], ["O", 0.6876, 0.1465, 0.7087], ["O", 0.3319, 0.4499, 0.7101], ["P", 0.8532, 0.9066, 0.7284], ["O", 0.6126, 0.3719, 0.7983], ["O", 0.231, 0.8622, 0.6567], ["O", 0.8361, 0.573, 0.825], ["O", 0.6669, 0.275, 0.859], ["O", 0.1073, 0.2196, 0.7128], ["Si", 0.9242, 0.6713, 0.8511], ["O", 0.3015, 0.7907, 0.828], ["Si", 0.1602, 0.088, 0.7163], ["Si", 0.7506, 0.6274, 0.6977], ["O", 0.5983, 0.5745, 0.713], ["O", 0.4717, 0.4011, 0.6613], ["O", 0.9484, 0.5816, 0.8758], ["O", 0.1389, 0.3135, 0.9587], ["O", 0.1154, 0.4932, 0.864], ["O", 0.7226, 0.4504, 0.9614], ["Si", 0.468, 0.731, 0.9375], ["O", 0.2589, 0.0722, 0.7405], ["O", 0.0736, 0.1581, 0.8533], ["O", 0.6112, 0.8119, 0.9572], ["O", 0.3344, 0.8148, 0.7502], ["O", 0.8367, 0.7394, 0.8652], ["Si", 0.5111, 0.2127, 0.9312], ["O", 0.3898, 0.609, 0.8386], ["O", 0.4768, 0.4691, 0.9626], ["O", 0.1882, 0.3309, 0.6626], ["O", 0.8817, 0.929, 0.8293], ["O", 0.1212, 0.0606, 0.8024], ["O", 0.4558, 0.5978, 0.9187], ["P", 0.8438, 0.4734, 0.7409], ["Si", 0.3624, 0.6996, 0.8154], ["Si", 0.6623, 0.1704, 0.743], ["O", 0.0718, 0.7947, 0.8393], ["P", 0.1863, 0.359, 0.6956], ["O", 0.4516, 0.4406, 0.7619], ["Si", 0.0088, 0.0859, 0.8212], ["P", 0.0525, 0.0788, 0.8836], ["O", 0.3026, 0.2163, 0.6973], ["Si", 0.071, 0.6468, 0.9429], ["P", 0.8008, 0.8563, 0.8588]]}, "definitions": "The barrier for holes is the channel's valence edge less the insulator's, and that for electrons is the insulator's conduction edge less the channel's. By our own rule, the glass's valence edge passes over one filled level for every 20 anions, which in oxides usually puts it 0.2 to 0.7 eV under the highest, and with nitrogen can put it further. Its conduction edge passes over up to as many empty levels that are spread over fewer than ten atoms.", "run_times": ["r²SCAN and HSE06 on the channel's crystal (4 atoms): 11 s on 16 vCPUs (Intel Xeon).", "melt, quench and vibrations of the glass with PET-MAD, 6 runs (112 atoms): 1,747 to 2,928 s each on 4 vCPUs (AMD EPYC).", "r²SCAN relaxation of the glass in the DFT code, 6 runs (112 atoms): 203 to 771 s each on 16 vCPUs (AMD EPYC, Intel Xeon).", "levels of the glass in the DFT code, once with HSE06 and twice with dielectric-dependent PBE0, 6 runs (112 atoms): 220 to 717 s each on 16 vCPUs (AMD EPYC, Intel Xeon).", "melt and quench of the insulator on the channel with PET-MAD, 10 runs (289 atoms): 1,293 to 3,683 s each on 16 vCPUs (AMD EPYC).", "r²SCAN relaxation of the stack in the DFT code, 10 runs (379 atoms): 334 to 2,213 s each on 16 vCPUs (AMD EPYC, Intel Xeon)."]}